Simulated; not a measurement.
{"material": "amorphous ZrSiO₄", "defect": "V in place of Zr", "method": "These results are calculated by density functional theory, in the hybrid HSE06 unless a key names another functional. The film is modelled by 6 periodic cells, with no surface, which were chosen from 8 for a low energy, a wide gap and few dangling bonds. First the learned potential PET-MAD-S 1.6 quenched them from the melt at about 70 K/ps, with springs to keep hot anions from pairing. r²SCAN then aged each by keeping whichever of over 100 local disturbances lowered it, and r²SCAN+rVV10 relaxed it to zero stress. Plain r²SCAN then relaxed its atoms once more. Each site is a random Zr atom of a cell. The film only relaxes about the defect, and isn't melted or annealed with it, so an impurity that was there during growth may be bonded otherwise. Our plane-wave PAW DFT code relaxed each charge at fixed volume and spin, first in r²SCAN (500 eV) from distorted starts and from the neighbouring charges' structures, and then in HSE06 (450 eV) from the best of those, at Γ. Spin–orbit coupling and zero-point motion are left out. Charged cells have Kumagai and Oba's correction, and vertical levels that of Gake et al., both in our own code, with the film's dielectric constants from perturbation theory in r²SCAN, at Γ in one to three of its cells.", "known_error": "In our tests, mostly on vacancies, H and main-group guests in oxides and nitrides, a site's thermodynamic level in HSE06 moved by 0.05 eV in VASP at the same structures (root mean square), by 0.2 in a cell four times as large, and by 0.2 with 60% more starts, which moved a mean of six sites by 0.1. Most hardly moved, and a few by 1 eV or more. Those starts moved HSE06's vertical levels by 0.4 eV, and formation energies in both HSE06 and r²SCAN by 0.2, apart from two sites in Si₃N₄. Where we compared them, HSE06's gaps of such cells lay from about 1.5 eV under measured ones (SiO₂ and AlN) to about 1 over (Nb₂O₅), so whether a level near an edge is in a real film's gap isn't settled.", "check_against_measurements": "In HSE06, eleven vertical levels in amorphous oxides were 0.9 eV from measured absorption, photoemission and detrapping energies (root mean square), which misses our bar of 0.6, though an absorption also has the attraction that these leave out. The error in a change was 1.2 eV, against 2.1 for predicting none. HSE06's thermodynamic levels in two silicate glasses failed against redox potentials in melts: under 80% of pairs were in order, and changes were worse than predicting none. A melt compensates each charge and these cells don't, and the errors follow the defect's charge, by about 1 eV for each unit.", "definitions": "A level is the Fermi level at which two relaxed charges are equal in energy, whatever barrier lies between them. A vertical level keeps the atoms of its first charge, and has no attraction between electron and hole. Each method's edges are its own highest filled and lowest empty levels of the same cell with nothing added. They can be tail states, and they and the film's own traps can lie on the miscoordinated atoms that a fast quench leaves. U is the level at which a charge gains an electron less that at which it loses one. It is given only at sites where every carrier is on or beside the defect, and the spin on the V changes in both steps with no bond between anions made or broken, so its mean needn't be the difference of the mean levels. A carrier counts as spread if under about half of it lies in a sphere of 15 atoms' volume. So small a cell can't hold a shallow, hydrogen-like state. A state with no unpaired electron is spin-restricted. Each method has its own state of each charge, which is the lowest that it found, except that one with a spread carrier has to be 0.7 eV lower to count, and one with a carrier trapped elsewhere 0.5 eV. Charges that weren't tried can be lower, as the film itself can trap further carriers. A bond is any contact within 0.45 Å of the covalent radii's sum that no third atom bridges at over 80°. Formation energies have the Fermi level at the method's own valence edge, and exchange atoms with bcc V and ω-Zr. They leave out what the glass itself gained, where undoing the defect shows a gain. If the V held all the change, its formal valence would be the charge plus 4.", "charges_tried": ["+1", "0", "−1", "−2"], "sites": 6, "levels": [{"charges": "+1/0", "above_valence_edge_in_hse06_ev": {"mean": 1.87, "standard_deviation": 0.4, "sites": 6}, "below_conduction_edge_in_hse06_ev": {"mean": 3.7, "standard_deviation": 0.44, "sites": 6}, "above_valence_edge_by_site_in_hse06_ev": [2.16, 1.63, 2.04, 2.14, 1.14, 2.09], "above_valence_edge_in_r2scan_ev": {"mean": 1.54, "standard_deviation": 0.39, "sites": 6}}, {"charges": "0/−1", "above_valence_edge_in_hse06_ev": {"mean": 3.14, "standard_deviation": 0.36, "sites": 6}, "below_conduction_edge_in_hse06_ev": {"mean": 2.43, "standard_deviation": 0.38, "sites": 6}, "above_valence_edge_by_site_in_hse06_ev": [3.01, 2.91, 2.94, 3.34, 2.83, 3.78], "above_valence_edge_in_r2scan_ev": {"mean": 2.69, "standard_deviation": 0.34, "sites": 6}}, {"charges": "−1/−2", "above_valence_edge_in_hse06_ev": {"mean": 4.97, "standard_deviation": 0.48, "sites": 6}, "below_conduction_edge_in_hse06_ev": {"mean": 0.6, "standard_deviation": 0.52, "sites": 6}, "above_valence_edge_by_site_in_hse06_ev": [4.65, 5.24, 4.4, 5.22, 4.66, 5.66], "above_valence_edge_in_r2scan_ev": {"mean": 4.14, "standard_deviation": 0.41, "sites": 6}}], "vertical_levels": [{"from_charge": "+1", "to_charge": "0", "above_valence_edge_in_hse06_ev": {"mean": 3.35, "standard_deviation": 0.45, "sites": 6}, "below_conduction_edge_in_hse06_ev": {"mean": 2.22, "standard_deviation": 0.48, "sites": 6}, "above_valence_edge_by_site_in_hse06_ev": [3.97, 3.04, 3.51, 3.62, 2.71, 3.23]}, {"from_charge": "0", "to_charge": "+1", "above_valence_edge_in_hse06_ev": {"mean": 0.6, "standard_deviation": 0.33, "sites": 5}, "below_conduction_edge_in_hse06_ev": {"mean": 4.96, "standard_deviation": 0.36, "sites": 5}, "above_valence_edge_by_site_in_hse06_ev": [0.58, 0.36, 0.21, 0.82, null, 1.01], "notes_on_hse06": ["At 1 of the 6 sites there is no value, as a carrier lay away from the defect, the orbital nearest the gap wasn't the defect's, the changed state wasn't found on it, or a calculation failed. The mean leaves such sites out."]}, {"from_charge": "0", "to_charge": "−1", "above_valence_edge_in_hse06_ev": {"mean": 4.68, "standard_deviation": 0.4, "sites": 6}, "below_conduction_edge_in_hse06_ev": {"mean": 0.88, "standard_deviation": 0.44, "sites": 6}, "above_valence_edge_by_site_in_hse06_ev": [4.82, 4.3, 4.6, 5.06, 4.16, 5.16]}, {"from_charge": "−1", "to_charge": "0", "above_valence_edge_in_hse06_ev": {"mean": 1.75, "standard_deviation": 0.37, "sites": 6}, "below_conduction_edge_in_hse06_ev": {"mean": 3.81, "standard_deviation": 0.39, "sites": 6}, "above_valence_edge_by_site_in_hse06_ev": [1.45, 1.63, 1.56, 1.88, 1.55, 2.45]}, {"from_charge": "−1", "to_charge": "−2", "above_valence_edge_in_hse06_ev": {"mean": 6.03, "standard_deviation": 0.2, "sites": 3}, "below_conduction_edge_in_hse06_ev": {"mean": -0.4, "standard_deviation": 0.2, "sites": 3}, "above_valence_edge_by_site_in_hse06_ev": [6.07, null, 6.21, null, 5.82, null], "notes_on_hse06": ["At 3 of the 6 sites it lies within the conduction band.", "At 3 of the 6 sites there is no value, as a carrier lay away from the defect, the orbital nearest the gap wasn't the defect's, the changed state wasn't found on it, or a calculation failed. The mean leaves such sites out."]}, {"from_charge": "−2", "to_charge": "−1", "above_valence_edge_in_hse06_ev": {"mean": 3.64, "standard_deviation": 0.56, "sites": 6}, "below_conduction_edge_in_hse06_ev": {"mean": 1.93, "standard_deviation": 0.61, "sites": 6}, "above_valence_edge_by_site_in_hse06_ev": [3.06, 3.9, 3.05, 4.0, 3.38, 4.42]}], "u_by_charge_in_hse06_ev": {"0": {"mean": 1.27, "standard_deviation": 0.36, "sites": 6}, "−1": {"mean": 1.83, "standard_deviation": 0.29, "sites": 6}}, "states_in_hse06": [{"charge": "+1", "sites_where_it_is_the_lowest_of_the_charges_tried_somewhere_in_the_gap": 6, "sites_by_unpaired_electrons": {"0": 6}, "bonds_of_the_added_V": {"O": {"mean_number": 5.0, "mean_length_angstrom": 1.83}}, "formation_energy_in_r2scan_ev": {"mean": 2.14, "standard_deviation": 0.52, "sites": 6}}, {"charge": "0", "sites_by_where_its_carriers_lie": {"on or beside the defect": 6}, "sites_where_it_is_the_lowest_of_the_charges_tried_somewhere_in_the_gap": 6, "sites_by_unpaired_electrons": {"1": 6}, "sites_by_element_with_most_spin": {"V": 6}, "spin_on_the_added_V_where_the_state_has_unpaired_electrons": {"mean": 0.98, "standard_deviation": 0.02, "sites": 6}, "bonds_of_the_added_V": {"O": {"mean_number": 5.3, "mean_length_angstrom": 1.95}}, "formation_energy_in_r2scan_ev": {"mean": 3.68, "standard_deviation": 0.38, "sites": 6}}, {"charge": "−1", "sites_by_where_its_carriers_lie": {"on or beside the defect": 6}, "sites_where_it_is_the_lowest_of_the_charges_tried_somewhere_in_the_gap": 6, "sites_by_unpaired_electrons": {"2": 6}, "sites_by_element_with_most_spin": {"V": 6}, "spin_on_the_added_V_where_the_state_has_unpaired_electrons": {"mean": 1.85, "standard_deviation": 0.01, "sites": 6}, "bonds_of_the_added_V": {"O": {"mean_number": 5.7, "mean_length_angstrom": 2.05}}, "formation_energy_in_r2scan_ev": {"mean": 6.37, "standard_deviation": 0.38, "sites": 6}}, {"charge": "−2", "sites_by_where_its_carriers_lie": {"on or beside the defect": 6}, "sites_where_it_is_the_lowest_of_the_charges_tried_somewhere_in_the_gap": 6, "sites_by_unpaired_electrons": {"3": 6}, "sites_by_element_with_most_spin": {"V": 6}, "spin_on_the_added_V_where_the_state_has_unpaired_electrons": {"mean": 2.67, "standard_deviation": 0.07, "sites": 6}, "bonds_of_the_added_V": {"O": {"mean_number": 5.7, "mean_length_angstrom": 2.17}}, "formation_energy_in_r2scan_ev": {"mean": 10.51, "standard_deviation": 0.61, "sites": 6}}], "film": {"cells": 6, "atoms_in_a_cell": {"O": 72, "Si": 18, "Zr": 18}, "atoms_of_all_its_cells_by_number_of_bonds_in_r2scan": {"O": {"2": 202, "3": 216, "4": 14}, "Si": {"4": 105, "5": 3}, "Zr": {"5": 14, "6": 57, "7": 35, "8": 2}}, "density_in_r2scan_rvv10_g_per_cm3": 3.78, "static_dielectric_constant_in_r2scan": 10.42, "electronic_dielectric_constant_in_r2scan": 3.32, "gap_in_hse06_ev": 5.57, "gap_in_r2scan_ev": 4.33, "cells_found_to_trap_one_hole_stably_with_nothing_added_in_hse06": "6 of 6", "level_of_that_hole_above_valence_edge_in_hse06_ev": {"mean": 0.85, "standard_deviation": 0.1, "sites": 6}, "cells_found_to_trap_one_electron_stably_with_nothing_added_in_hse06": "6 of 6", "level_of_that_electron_above_valence_edge_in_hse06_ev": {"mean": 5.01, "standard_deviation": 0.16, "sites": 6}}, "run_times": ["a batch of r²SCAN relaxations in our DFT code, 107 runs (108 atoms): 12 to 881 s each on 16 vCPUs (AMD EPYC, Intel Xeon).", "a batch of HSE06 relaxations in our DFT code, 40 runs (108 atoms): 39 to 982 s each on 16 vCPUs (AMD EPYC).", "a batch of HSE06 single points in our DFT code, 6 runs (108 atoms): 383 to 489 s each on 16 vCPUs (AMD EPYC)."]}